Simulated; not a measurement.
{"formula": "HgZnS2", "space_group": "Cm", "property": "Seebeck coefficient against doping and temperature", "of": {"carriers": "electrons"}, "method": {"name": "Boltzmann equation at a constant relaxation time, on HSE06's bands with spin–orbit coupling, as our own script fitted them to its levels and r²SCAN's", "program": "The DFT code and BoltzTraP2 26.3.1", "known_error": "In our tests on 16 doped crystals with gaps under 1 eV in r²SCAN, it missed 66 measured coefficients by 20 μV/K in the median, and nine in ten by under 70."}, "notes": ["BoltzTraP2 interpolated the bands from 346 k-points that symmetry leaves distinct, and misses further points near the edges by about 2 meV.", "Each mass is that of one parabolic band with as many electrons and the same conductivity or Seebeck coefficient.", "The values without an axis are for grains of all orientations side by side. In so low a symmetry the axes are the conductivity's principal ones, which are found anew at each doping and temperature.", "While one sign of carrier conducts, the coefficient depends on how the relaxation time changes with energy, and not on its length. The second set of values has scattering in proportion to the density of states, which in doped crystals missed measurements by more, nearly always falling short, and sometimes had the wrong sign.", "The highest power factor is sought among the dopings of 10¹⁷ to 10²¹ per cm³ that give the coefficient the carriers' own sign, and leave the Fermi level within 0.5 eV of the gap.", "Doping only moves the Fermi level in the static crystal's bands, which is crude at 10²¹ per cm³. Phonon drag and polarons are left out, and whether the crystal can be so doped or so heated isn't calculated."], "caution": "Some of these results are doubtful; see the notes after them.", "structure": {"cell": {"a": 13.21, "b": 3.96, "c": 6.98, "beta": 99.4}, "sites": [["Hg", "2a", 0, 0, 0], ["Hg", "2a", 0.2428, 0, 0.7271], ["Zn", "2a", 0.4916, 0, 0.4785], ["Zn", "2a", 0.7483, 0, 0.2392], ["S", "2a", 0.1968, 0, 0.0686], ["S", "2a", 0.4386, 0, 0.7799], ["S", "2a", 0.6703, 0, 0.5165], ["S", "2a", 0.9279, 0, 0.317]], "relaxed_in": "r²SCAN", "starting_structure": "a calculated one from the Alexandria database"}, "values": {"net_doping_per_cm3": [1e+18, 1e+19, 1e+20, 1e+21], "seebeck_coefficient_microvolt_per_K": {"300 K": [-249, -92, -25, null], "600 K": [-340, -159, -50, null], "900 K": [-396, -209, -74, null]}, "seebeck_coefficient_with_scattering_by_density_of_states_microvolt_per_K": {"300 K": [-199, -56, -7, null], "600 K": [-284, -109, -15, null], "900 K": [-336, -150, -26, null]}, "seebeck_coefficient_by_axis_microvolt_per_K": {"best conducting": {"300 K": [-249, -92, -25, null], "600 K": [-340, -160, -51, null], "900 K": [-397, -210, -76, null]}, "second": {"300 K": [-249, -91, -25, null], "600 K": [-340, -159, -50, null], "900 K": [-396, -208, -74, null]}, "third": {"300 K": [-249, -92, -25, null], "600 K": [-340, -159, -49, null], "900 K": [-396, -208, -73, null]}}, "conductivity_over_relaxation_time_1e18_per_ohm_m_s": {"300 K": [0.18, 1.7, 12, null], "600 K": [0.17, 1.6, 12, null], "900 K": [0.16, 1.5, 12, null]}, "conductivity_over_relaxation_time_by_axis_1e18_per_ohm_m_s": {"best conducting": {"300 K": [0.19, 1.8, 13, null], "600 K": [0.18, 1.7, 13, null], "900 K": [0.16, 1.6, 12, null]}, "second": {"300 K": [0.18, 1.7, 12, null], "600 K": [0.17, 1.6, 12, null], "900 K": [0.15, 1.5, 11, null]}, "third": {"300 K": [0.17, 1.6, 11, null], "600 K": [0.16, 1.5, 11, null], "900 K": [0.15, 1.4, 11, null]}}, "undoped_seebeck_coefficient_microvolt_per_K": {"900 K": -571}, "undoped_seebeck_coefficient_with_scattering_by_density_of_states_microvolt_per_K": {"900 K": -846}, "undoped_seebeck_coefficient_by_axis_microvolt_per_K": {"best conducting": {"900 K": -415}, "second": {"900 K": -642}, "third": {"900 K": -680}}, "undoped_conductivity_over_relaxation_time_1e18_per_ohm_m_s": {"900 K": 0.00041}, "undoped_conductivity_over_relaxation_time_by_axis_1e18_per_ohm_m_s": {"best conducting": {"900 K": 0.00044}, "second": {"900 K": 0.00041}, "third": {"900 K": 0.00037}}, "undoped_carriers_of_each_sign_per_cm3": {"900 K": 2200000000000000.0}, "fermi_level_above_the_conduction_band_bottom_eV": {"300 K": [0.0, 0.1, 0.42, null], "600 K": [-0.07, 0.08, 0.41, null], "900 K": [-0.16, 0.04, 0.4, null]}, "conductivity_mass_in_electron_masses": {"300 K": [0.15, 0.17, 0.23, null], "600 K": [0.17, 0.18, 0.24, null], "900 K": [0.18, 0.19, 0.24, null]}, "seebeck_mass_in_electron_masses": {"300 K": [0.15, 0.15, 0.18, null], "600 K": [0.15, 0.15, 0.18, null], "900 K": [0.16, 0.16, 0.18, null]}, "highest_power_factor_over_relaxation_time_1e10_W_per_m_K2_s": {"300 K": 1.5, "600 K": 4.1, "900 K": 7.4}, "doping_at_that_power_factor_per_cm3": {"300 K": 5e+18, "600 K": 1e+19, "900 K": 3e+19}, "seebeck_coefficient_at_that_power_factor_microvolt_per_K": {"300 K": -131, "600 K": -137, "900 K": -135}, "gap_of_these_bands_eV": 1.52}, "ground_state": {"method": "r²SCAN", "program": "dft", "energy_above_hull_meV_per_atom": 29, "magnetic_order": "none"}, "notes_on_the_results": {"notes": ["The bands are r²SCAN's, corrected by a fit to HSE06's own levels at 44 k-points. Near the edges the fit misses a point that is left out of it by about 5 meV, on average.", "The bands have a gap of 1.52 eV, against a gap of 0.89 eV in r²SCAN with spin–orbit coupling.", "Within 0.3 eV of their bottom, the conduction bands have minima at Γ (one valley).", "The undoped values hang on the gap, and the coefficient above all on the assumption that electrons and holes have the same relaxation time. At 900 K they hold only for a perfect crystal, since a real one's defects can outnumber so few carriers. At 900 K the coefficient can be tens of μV/K off, since the sums count no state over 18 kT from the Fermi level. At 300 and 600 K the gap is too wide for the sums to give them.", "A null Seebeck coefficient at one doping is where the Fermi level would lie over 0.5 eV beyond the gap, which wasn't calculated.", "The remaining notes are on the crystal's structure and ground state.", "Without spin–orbit coupling, a narrow gap in r²SCAN of a compound of Sb, Te, Hg or Tl can be too wide as well as too narrow."]}, "run_times": {"this_property": ["r²SCAN+SOC single point with band energies, 5 runs (8 atoms, 120 k-points): from 15 s (bands at 12 k-points) to 58 s (bands at 150 k-points) on 16 vCPUs, summing to 2.7 min.", "Gaussian-process model of a hybrid's correction to the bands, 3 runs: 2 to 3 s each on 4 vCPUs (AMD EPYC), summing to 7 s.", "HSE06+SOC single point with band energies, 2 runs (8 atoms, 30 k-points, light settings): 2.1 min (bands at 14 k-points) and 3.6 min (bands at 18 k-points) on 16 vCPUs (Intel Xeon).", "BoltzTraP2, band interpolation and Boltzmann transport (8 atoms, 12 bands, 346 irreducible k-points): 32 s on 4 vCPUs (AMD EPYC).", "BoltzTraP2, band interpolation and search for valleys (8 atoms, 12 bands, 346 irreducible k-points): 24 s on 4 vCPUs (AMD EPYC).", "Together these used 2.3 vCPU-hours."]}}